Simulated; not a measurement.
{"formula": "Zr2Tc", "space_group": "Cmcm", "property": "Bader charges", "method": {"name": "r²SCAN, with Bader's analysis of the density", "program": "our DFT code", "known_error": "In our tests on over 100 crystals, our DFT code's and VASP's mean charges of an element differed by 0.01 e in the median, and by about 0.3 e at most, in perchlorates, where our DFT code's match a calculation with all the electrons."}, "notes": ["Sites are numbered by element in the order of the structure's list, and are given only where an element's atoms differ by 0.05 e or more.", "A Bader charge is not an oxidation state: in a salt it's usually smaller, and in an alloy it also counts how the atoms share the space.", "Our own script averages the atoms' charges, and gives any maximum of the density on a bond between two like atoms of a non-metal or metalloid to those atoms.", "Electrons between the atoms, as in an electride, count as an atom's unless the density has a maximum there."], "values": {"mean_charges_e": {"Zr": 0.89, "Tc": -1.77}, "charges_of_unlike_sites_e": {"Zr1": 1.26, "Zr2": 0.51}, "mean_basin_volumes_Å3": {"Zr": 17.1, "Tc": 24.5}}, "structure": {"cell": {"a": 3.344, "b": 14.447, "c": 4.871}, "sites": [["Zr", "4c", 0, 0.0749, 0.25], ["Zr", "4c", 0, 0.7744, 0.25], ["Tc", "4c", 0, 0.4214, 0.25]], "relaxed_in": "r²SCAN", "starting_structure": "a calculated one from the Open Quantum Materials Database"}, "ground_state": {"method": "r²SCAN", "program": "our DFT code", "energy_above_hull_meV_per_atom": 0, "magnetic_order": "none"}, "run_times": {"this_property": ["Our DFT code, r²SCAN single point with Bader charges (6 atoms, 750 k-points): 49 s on 4 vCPUs (Intel Xeon)."]}}